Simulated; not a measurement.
{"material": "Rh(001) on HfO₂(111) (baddeleyite structure)", "family": "metal films on oxides and halides", "design": {"metal": "Rh(001)", "substrate": "HfO2(111)"}, "interface": "Rh(001) on HfO₂(111) (baddeleyite structure)", "metal_structure": "fcc", "model": "A clean film on a clean face, at 0 K. It is strained to a common cell with at least six of its atoms to a layer, and never to a smaller one or a multiple of that, even where the two lattices match, so it usually meets the face at many different sites. The work of adhesion is the work to part them, or twice the metal's surface energy if that is less. The contact angle follows from it by the Young–Dupré equation.", "method": "r²SCAN+rVV10 with PAW at 450 eV, in the DFT code. The learned potential PET-MAD searched for the face's reconstruction and the film's placing, and DFT relaxed the lowest that it found, with the ceramic's lower half held and the film's outer layers rigid. There is no dipole correction. Each material's crystal and surface energy, and an insulator's band edges, were calculated once beforehand, and aren't among this design's timed runs.", "check_against_measurements": {"summary": "The work of adhesion was compared with published wetting, mostly read at second hand (Harding 1970, Ogino 1973, Li 1992, Gladkikh 2015, and others). Nearly all is of liquid drops, whose works were divided by 0.78, the median ratio of the liquids' measured tensions to the calculated surface energies. On 46 pairs, changes were 0.73 J/m² off, against 0.84 for predicting none, but changes of substrate alone were no better than predicting none, and Fe, Co and Ni on silica came out about 1 J/m² too low. So the least change is supported only for a change of metal. A single contact angle, fitted to all pairs, does better, at 0.60. Pairs that reacted in the laboratory were left out, though some are allowed here, such as Ti on MgO. The angle was not scored, and the height and the barrier are unchecked. Three pairs that were found later, on Y₂O₃ and BaTiO₃, were missed by 0.4 to 0.6 J/m², and leave those figures nearly as they are. Only 16 of the listed crystals were compared, so the rest are unchecked, as are films of Sb, Bi and compounds.", "properties": {"work of adhesion": {"bar": "missed, with an error in a change of 0.73 J/m² where at most 0.45 was allowed, and 73% of signs right where 80% were needed", "least_change_taken_as_resolved": "0.8 J/m²"}}, "failed": {"a work of adhesion's change between two substrates": "an error in a change of 0.68 J/m², against a bar of 0.45 and 0.60 for predicting no change"}}, "work_of_adhesion_J_per_m2": 1.66, "work_to_part_J_per_m2": 1.66, "work_to_part_before_sides_relax_J_per_m2": 2.12, "work_to_part_by_PET_MAD_J_per_m2": 0.95, "given_back_as_sides_relax_J_per_m2": {"film": 0.11, "ceramic": 0.35}, "contact_angle_degrees": 117, "metal_surface_energy_J_per_m2": 3.08, "ceramic_surface_energy_mean_of_both_faces_J_per_m2": 1.7, "first_layer_above_highest_ceramic_atom_angstrom": 1.52, "first_layer_to_nearest_ceramic_atom": {"Rh–O": {"least_angstrom": 2.06, "mean_angstrom": 2.34, "film_atoms": 14, "film_atoms_near_the_least": 10, "near_means_within_angstrom": 0.35}, "Rh–Hf": {"least_angstrom": 2.75, "mean_angstrom": 3.04, "film_atoms": 14, "film_atoms_near_the_least": 10, "near_means_within_angstrom": 0.35}}, "in_the_top_angstrom_of_a_cell_of_the_bare_face": "4 O and 1 Hf", "area_angstrom2": 97.4, "film_principal_strains": [0.0085, -0.0386], "angle_as_laid_between_film_shortest_in_plane_bond_and_face_shortest_repeat_degrees": 20.8, "k_mesh": [4, 2, 1], "electron_barrier_with_HSE06_edges_eV": 2.34, "ceramic_HSE06_gap_on_its_mesh_eV": 5.71, "barrier_range_over_the_middle_atoms_eV": 0.93, "barrier_definition": "The bulk's HSE06 conduction edge, lined up on the electrostatic potential at the slab's middle atoms, less the slab's r²SCAN+rVV10 Fermi level. The range is the span of those atoms' line-ups. That span is between single sites of a thin, relaxed slab, and isn't the mean's error. In 173 test designs the innermost atoms alone moved the mean by at most about 0.25 eV.", "bulk_HSE06_and_r2SCAN_edges_seconds_on_16_CPUs": 60, "crystals": ["HfO₂ is indexed in P21/c, with a = 5.092 Å, b = 5.184 Å, c = 5.259 Å, β = 99.3°, as DFT relaxed it."], "structure_relaxed_by_PET_MAD": {"cell_angstrom": [[-3.101, 6.702, 0.0], [-11.432, -6.702, 0.0], [0.0, 0.0, 26.236]], "elements": ["O", "O", "O", "O", "O", "O", "O", "O", "Hf", "Hf", "Hf", "Hf", "Hf", "Hf", "Hf", "Hf", "O", "O", "O", "O", "O", "O", "O", "O", "O", "O", "O", "O", "O", "O", "O", "O", "Hf", "Hf", "Hf", "Hf", "Hf", "Hf", "Hf", "Hf", "O", "O", "O", "O", "O", "O", "O", "O", "O", "O", "O", "O", "O", "O", "O", "O", "Hf", "Hf", "Hf", "Hf", "Hf", "Hf", "Hf", "Hf", "O", "O", "O", "O", "O", "O", "O", "O", "Rh", "Rh", "Rh", "Rh", "Rh", "Rh", "Rh", "Rh", "Rh", "Rh", "Rh", "Rh", "Rh", "Rh", "Rh", "Rh", "Rh", "Rh", "Rh", "Rh", "Rh", "Rh", "Rh", "Rh", "Rh", "Rh", "Rh", "Rh", "Rh", "Rh", "Rh", "Rh", "Rh", "Rh", "Rh", "Rh", "Rh", "Rh", "Rh", "Rh", "Rh", "Rh", "Rh", "Rh", "Rh", "Rh", "Rh", "Rh", "Rh", "Rh", "Rh", "Rh", "Rh", "Rh", "Rh", "Rh"], "positions_angstrom": [[-3.96, 3.54, 5.5], [-8.126, -3.162, 5.5], [-8.328, 2.864, 5.762], [-12.493, -3.838, 5.762], [-3.152, -1.296, 5.832], [-10.419, -1.296, 5.832], [-6.62, -0.48, 6.024], [-13.886, -0.48, 6.024], [-4.305, 5.24, 6.432], [-8.47, -1.462, 6.432], [-4.905, -1.871, 6.506], [-12.171, -1.871, 6.506], [-2.942, 2.302, 6.684], [-10.209, 2.302, 6.684], [-6.9, 1.568, 6.77], [-11.066, -5.134, 6.77], [-1.537, 0.674, 7.08], [-8.804, 0.674, 7.08], [-4.849, 1.566, 7.152], [-9.015, -5.136, 7.152], [-2.656, 4.088, 7.614], [-6.821, -2.614, 7.614], [-6.973, 3.426, 7.744], [-11.138, -3.276, 7.744], [-4.659, -0.916, 8.302], [-11.925, -0.916, 8.302], [-4.828, 5.121, 8.471], [-8.993, -1.581, 8.471], [-6.836, 0.906, 8.705], [-11.001, -5.796, 8.705], [-2.926, 1.838, 8.887], [-10.193, 1.838, 8.887], [-4.829, 0.87, 9.251], [-12.096, 0.87, 9.251], [-1.436, 0.379, 9.336], [-8.703, 0.379, 9.336], [-6.686, 4.411, 9.484], [-10.852, -2.291, 9.484], [-3.247, 3.918, 9.611], [-7.438, -2.776, 9.6], [-5.136, 2.97, 9.975], [-9.3, -3.766, 9.963], [-5.436, -2.812, 10.177], [-12.707, -2.791, 10.19], [-3.287, -0.337, 10.36], [-10.529, -0.368, 10.349], [-3.476, 5.695, 10.563], [-7.59, -0.967, 10.512], [-1.08, 1.362, 11.12], [-8.448, 1.358, 11.132], [-5.433, 0.749, 11.258], [-12.644, 0.698, 11.311], [-3.236, 3.224, 11.71], [-7.422, -3.405, 11.662], [-6.603, 4.144, 11.778], [-10.726, -2.642, 11.752], [-8.525, 3.174, 12.148], [-12.632, -3.566, 12.17], [-5.138, 2.656, 12.146], [-9.238, -4.118, 12.178], [-0.027, -0.086, 12.351], [-7.307, -0.032, 12.306], [-3.872, -0.486, 12.371], [-11.043, -0.563, 12.383], [-5.736, -1.427, 12.736], [-12.881, -1.476, 12.795], [-1.924, -0.482, 12.973], [-9.066, -0.77, 12.926], [-7.008, 1.922, 13.031], [-11.084, -4.871, 13.078], [-4.177, 1.296, 13.329], [-11.031, 1.31, 13.243], [-7.589, 1.835, 15.005], [-9.205, 5.173, 14.85], [-10.1, 2.763, 14.957], [-11.176, 0.39, 15.092], [-11.762, 6.127, 14.947], [-12.624, 3.711, 15.038], [-13.69, 1.364, 15.041], [-14.581, -1.069, 15.118], [-15.187, 4.674, 14.85], [-16.216, 2.346, 15.068], [-17.014, -0.142, 14.999], [-6.688, 4.243, 15.047], [-18.729, 3.305, 15.05], [-8.172, 7.552, 15.118], [-5.896, 2.545, 16.952], [-7.432, 5.88, 16.934], [-8.442, 3.507, 16.868], [-9.324, 1.098, 16.897], [-9.928, 6.831, 16.867], [-10.915, 4.469, 16.862], [-11.919, 2.1, 16.947], [-12.877, -0.305, 16.918], [-13.485, 5.445, 16.907], [-14.453, 3.084, 16.877], [-15.368, 0.638, 16.958], [-16.352, -1.779, 16.934], [-16.927, 3.973, 16.965], [-17.875, 1.566, 16.934], [-7.637, 1.824, 18.842], [-9.188, 5.176, 18.842], [-10.157, 2.782, 18.842], [-11.125, 0.388, 18.842], [-11.707, 6.133, 18.842], [-12.676, 3.739, 18.842], [-13.644, 1.346, 18.842], [-14.613, -1.048, 18.842], [-15.195, 4.697, 18.842], [-16.164, 2.303, 18.842], [-17.132, -0.09, 18.842], [-6.669, 4.218, 18.842], [-18.683, 3.261, 18.842], [-8.219, 7.569, 18.842], [-5.894, 2.543, 20.736], [-7.444, 5.894, 20.736], [-8.413, 3.5, 20.736], [-9.381, 1.106, 20.736], [-9.963, 6.851, 20.736], [-10.932, 4.457, 20.736], [-11.901, 2.064, 20.736], [-12.869, -0.33, 20.736], [-13.451, 5.415, 20.736], [-14.42, 3.021, 20.736], [-15.388, 0.628, 20.736], [-16.357, -1.766, 20.736], [-16.939, 3.979, 20.736], [-17.908, 1.585, 20.736]]}, "structure_relaxed_by_DFT": {"cell_angstrom": [[-3.101, 6.702, 0.0], [-11.432, -6.702, 0.0], [0.0, 0.0, 26.236]], "elements": ["O", "O", "O", "O", "O", "O", "O", "O", "Hf", "Hf", "Hf", "Hf", "Hf", "Hf", "Hf", "Hf", "O", "O", "O", "O", "O", "O", "O", "O", "O", "O", "O", "O", "O", "O", "O", "O", "Hf", "Hf", "Hf", "Hf", "Hf", "Hf", "Hf", "Hf", "O", "O", "O", "O", "O", "O", "O", "O", "O", "O", "O", "O", "O", "O", "O", "O", "Hf", "Hf", "Hf", "Hf", "Hf", "Hf", "Hf", "Hf", "O", "O", "O", "O", "O", "O", "O", "O", "Rh", "Rh", "Rh", "Rh", "Rh", "Rh", "Rh", "Rh", "Rh", "Rh", "Rh", "Rh", "Rh", "Rh", "Rh", "Rh", "Rh", "Rh", "Rh", "Rh", "Rh", "Rh", "Rh", "Rh", "Rh", "Rh", "Rh", "Rh", "Rh", "Rh", "Rh", "Rh", "Rh", "Rh", "Rh", "Rh", "Rh", "Rh", "Rh", "Rh", "Rh", "Rh", "Rh", "Rh", "Rh", "Rh", "Rh", "Rh", "Rh", "Rh", "Rh", "Rh", "Rh", "Rh", "Rh", "Rh"], "positions_angstrom": [[-3.96, 3.54, 5.5], [-8.126, -3.162, 5.5], [-8.328, 2.864, 5.762], [-12.493, -3.838, 5.762], [-3.152, -1.296, 5.832], [-10.419, -1.296, 5.832], [-6.62, -0.48, 6.024], [-13.886, -0.48, 6.024], [-4.305, 5.24, 6.432], [-8.47, -1.462, 6.432], [-4.905, -1.871, 6.506], [-12.171, -1.871, 6.506], [-2.942, 2.302, 6.684], [-10.209, 2.302, 6.684], [-6.9, 1.568, 6.77], [-11.066, -5.134, 6.77], [-1.537, 0.674, 7.08], [-8.804, 0.674, 7.08], [-4.849, 1.566, 7.152], [-9.015, -5.136, 7.152], [-2.656, 4.088, 7.614], [-6.821, -2.614, 7.614], [-6.973, 3.426, 7.744], [-11.138, -3.276, 7.744], [-4.659, -0.916, 8.302], [-11.925, -0.916, 8.302], [-4.828, 5.121, 8.471], [-8.993, -1.581, 8.471], [-6.836, 0.906, 8.705], [-11.001, -5.796, 8.705], [-2.926, 1.838, 8.887], [-10.193, 1.838, 8.887], [-4.829, 0.87, 9.251], [-12.096, 0.87, 9.251], [-1.436, 0.379, 9.336], [-8.703, 0.379, 9.336], [-6.686, 4.411, 9.484], [-10.852, -2.291, 9.484], [-3.247, 3.911, 9.612], [-7.444, -2.78, 9.608], [-5.166, 2.968, 9.949], [-9.312, -3.774, 9.941], [-5.438, -2.814, 10.15], [-12.712, -2.771, 10.158], [-3.293, -0.321, 10.343], [-10.526, -0.365, 10.33], [-3.498, 5.672, 10.558], [-7.581, -0.969, 10.496], [-1.024, 1.376, 11.052], [-8.432, 1.364, 11.108], [-5.399, 0.762, 11.282], [-12.615, 0.678, 11.331], [-3.228, 3.144, 11.63], [-7.429, -3.453, 11.622], [-6.612, 4.198, 11.759], [-10.731, -2.652, 11.714], [-8.54, 3.185, 12.137], [-12.637, -3.587, 12.137], [-5.159, 2.708, 12.118], [-9.239, -4.122, 12.212], [-0.017, -0.094, 12.332], [-7.315, -0.018, 12.292], [-3.909, -0.449, 12.369], [-11.064, -0.604, 12.36], [-5.772, -1.442, 12.674], [-12.915, -1.532, 12.744], [-1.959, -0.357, 12.883], [-9.071, -0.798, 12.83], [-7.001, 1.955, 12.985], [-11.11, -4.888, 13.037], [-4.191, 1.435, 13.392], [-10.966, 1.296, 13.256], [-7.64, 1.595, 14.927], [-9.19, 4.93, 14.782], [-10.143, 2.57, 14.775], [-11.192, 0.146, 15.004], [-11.756, 5.902, 14.858], [-12.672, 3.515, 14.962], [-13.672, 1.126, 14.943], [-14.629, -1.279, 15.0], [-15.212, 4.475, 14.77], [-16.202, 2.11, 14.994], [-17.081, -0.352, 14.895], [-6.678, 4.009, 14.982], [-18.691, 3.055, 14.844], [-8.243, 7.284, 15.009], [-5.92, 2.326, 16.853], [-7.438, 5.657, 16.836], [-8.475, 3.295, 16.782], [-9.344, 0.883, 16.811], [-9.957, 6.618, 16.794], [-10.938, 4.234, 16.766], [-11.925, 1.874, 16.845], [-12.9, -0.524, 16.823], [-13.49, 5.226, 16.82], [-14.469, 2.858, 16.794], [-15.384, 0.407, 16.851], [-16.347, -2.025, 16.808], [-16.948, 3.749, 16.85], [-17.893, 1.344, 16.829], [-7.65, 1.606, 18.745], [-9.201, 4.957, 18.745], [-10.169, 2.564, 18.745], [-11.138, 0.17, 18.745], [-11.72, 5.915, 18.745], [-12.688, 3.521, 18.745], [-13.657, 1.128, 18.745], [-14.626, -1.266, 18.745], [-15.208, 4.478, 18.745], [-16.176, 2.085, 18.745], [-17.145, -0.309, 18.745], [-6.681, 4.0, 18.745], [-18.696, 3.042, 18.745], [-8.232, 7.351, 18.745], [-5.906, 2.324, 20.639], [-7.457, 5.675, 20.639], [-8.425, 3.282, 20.639], [-9.394, 0.888, 20.639], [-9.976, 6.633, 20.639], [-10.945, 4.239, 20.639], [-11.913, 1.846, 20.639], [-12.882, -0.548, 20.639], [-13.464, 5.196, 20.639], [-14.432, 2.803, 20.639], [-15.401, 0.409, 20.639], [-16.37, -1.984, 20.639], [-16.952, 3.76, 20.639], [-17.92, 1.367, 20.639]]}, "run_times": ["search of a film's placings with PET-MAD (128 atoms): 128 s on 16 vCPUs (AMD EPYC).", "r²SCAN+rVV10 relaxation of a slab, 5 runs (56 to 128 atoms): 46 to 945 s each on 16 vCPUs (AMD EPYC, Intel Xeon).", "r²SCAN+rVV10 levels of a slab (128 atoms): 149 s on 16 vCPUs (Intel Xeon)."]}